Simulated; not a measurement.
{"material": "amorphous Si₀.₈Ta₀.₂O₁.₂₈N₀.₅₅ on GaN", "family": "amorphous insulators on GaN and silicon carbide", "design": {"channel": "GaN", "host": "Si", "guest": "Ta", "share": 0.2, "nitrogen": 0.3}, "what": "one periodic stack of amorphous Si₀.₈Ta₀.₂O₁.₂₈N₀.₅₅ and GaN(0001), with two interfaces", "formula": "Ga120Ta9H18N147O63Si36", "method": "Quenched from the melt with the learned potential PET-MAD, and partly relaxed in r²SCAN with the channel's inner planes held. The barriers use this stack's line-up, HSE06 edges for the channel, and dielectric-dependent PBE0 edges for the vibrating glass. The channel is two mirrored halves, whose backs are capped with hydrogen and face each other across a gap.", "check_against_measurements": {"summary": "Barriers for holes were compared with 18 photoemission values from three groups, mostly of simple oxides on GaN. A change of insulator within one group's values was 0.63 eV off, against 1.03 eV for predicting no change, but among the metal oxides alone it was hardly better than predicting no change. Barriers for electrons failed the same check (1.6 eV off, no better than no change), and oxynitrides, the interface's own dipole and the other properties are unchecked.", "properties": {"barrier for holes": {"bar": "missed, with an error in a change of 0.63 eV, where 0.5 was allowed and predicting no change gives 1.03", "least_change_taken_as_resolved": "0.65 eV"}}, "failed": {"barrier for electrons": "an error in a change of 1.63 eV, against a bar of 0.50 and 1.60 for predicting no change"}}, "known_limit": "Against 12 measured cases on GaN and SiC, ten of this method's conduction edges were within about 0.8 eV, as often high as low. MgO's was about 3 eV too low, and that of an oxide of Al and Ti 1.5 eV too high. So a change in the barrier for electrons between insulators was no better than predicting none.", "caveats": ["By our own rule, a cell is partly crystallised if its cations' strongest Bragg peak is over half a perfect crystal's. Glassy ones have 0.15 to 0.4 of it, and some lie between.", "The hybrid's gaps of these glasses can miss those of real films by about 2 eV either way. Silica's is 9.9 eV against a measured 8.9 (Afanas'ev and Stesmans, 2000), and MgO's barriers on GaN are 2.3 eV for holes and 0.1 for electrons, against a measured 1.2 and 2.8 (Supardan and colleagues, 2019)."], "against_photoemission": "This very pair wasn't compared. In the check's SiO₂ on GaN, the barrier for holes is within 0.1 eV of the median of 2 series of measurements (whose values span 1.2 eV). Nitrogen moves the valence edge, and this design may miss by another amount.", "quench_ps": 13.8, "partly_crystallised": false, "strongest_bragg_peak_of_the_cations": 0.202, "barriers_ev": {"electrons": 1.987, "holes": 0.806}, "r2scan_gap_at_one_k_point_ev": 1.562, "largest_force_left_ev_angstrom": 0.18, "structure_from_learned_potential": {"lattice_angstrom": [[9.567, 5.524, 0.0], [-9.567, 5.524, 0.0], [0.0, 0.0, 48.337]], "sites_fractional": [["Ga", 0.0013, 0.4998, 0.5776], ["Ga", 0.1702, 0.829, 0.5835], ["Ga", 0.9955, 0.004, 0.5826], ["Ga", 0.1681, 0.3344, 0.5779], ["Ga", 0.3375, 0.6757, 0.5793], ["Ga", 0.3441, 0.1593, 0.5811], ["Ga", 0.5008, 0.5032, 0.5816], ["Ga", 0.6609, 0.837, 0.5842], ["Ga", 0.5054, 0.023, 0.5817], ["Ga", 0.6684, 0.3475, 0.5794], ["Ga", 0.8308, 0.6626, 0.5756], ["Ga", 0.8136, 0.1572, 0.5799], ["N", 0.1683, 0.6669, 0.5663], ["N", 0.3238, 0.9895, 0.5649], ["N", 0.1723, 0.1667, 0.5701], ["N", 0.3324, 0.5019, 0.5672], ["N", 0.5033, 0.8463, 0.5679], ["N", 0.4967, 0.3374, 0.5674], ["N", 0.6671, 0.6723, 0.5683], ["N", 0.8284, 0.9981, 0.5677], ["N", 0.6664, 0.1838, 0.5648], ["N", 0.8374, 0.5042, 0.5637], ["N", 0.0006, 0.8353, 0.5706], ["N", 0.9944, 0.3238, 0.5686], ["Ga", 0.1678, 0.6683, 0.5265], ["Ga", 0.3324, 0.998, 0.5261], ["Ga", 0.1682, 0.1658, 0.5275], ["Ga", 0.3339, 0.5009, 0.5265], ["Ga", 0.5014, 0.8365, 0.5276], ["Ga", 0.4995, 0.3337, 0.527], ["Ga", 0.6656, 0.6682, 0.5269], ["Ga", 0.8319, 0.9988, 0.5273], ["Ga", 0.6658, 0.1682, 0.5258], ["Ga", 0.8331, 0.4993, 0.5247], ["Ga", 0.0025, 0.8349, 0.5275], ["Ga", 0.9984, 0.3314, 0.5267], ["N", 0.0, 0.5, 0.5135], ["N", 0.1667, 0.8333, 0.5135], ["N", 0.0, 0.0, 0.5135], ["N", 0.1667, 0.3333, 0.5135], ["N", 0.3333, 0.6667, 0.5135], ["N", 0.3333, 0.1667, 0.5135], ["N", 0.5, 0.5, 0.5135], ["N", 0.6667, 0.8333, 0.5135], ["N", 0.5, 0.0, 0.5135], ["N", 0.6667, 0.3333, 0.5135], ["N", 0.8333, 0.6667, 0.5135], ["N", 0.8333, 0.1667, 0.5135], ["Ga", 0.0, 0.5, 0.473], ["Ga", 0.1667, 0.8333, 0.473], ["Ga", 0.0, 0.0, 0.473], ["Ga", 0.1667, 0.3333, 0.473], ["Ga", 0.3333, 0.6667, 0.473], ["Ga", 0.3333, 0.1667, 0.473], ["Ga", 0.5, 0.5, 0.473], ["Ga", 0.6667, 0.8333, 0.473], ["Ga", 0.5, 0.0, 0.473], ["Ga", 0.6667, 0.3333, 0.473], ["Ga", 0.8333, 0.6667, 0.473], ["Ga", 0.8333, 0.1667, 0.473], ["N", 0.1667, 0.6667, 0.4598], ["N", 0.3333, 1.0, 0.4598], ["N", 0.1667, 0.1667, 0.4598], ["N", 0.3333, 0.5, 0.4598], ["N", 0.5, 0.8333, 0.4598], ["N", 0.5, 0.3333, 0.4598], ["N", 0.6667, 0.6667, 0.4598], ["N", 0.8333, 1.0, 0.4598], ["N", 0.6667, 0.1667, 0.4598], ["N", 0.8333, 0.5, 0.4598], ["N", 0.0, 0.8333, 0.4598], ["N", 1.0, 0.3333, 0.4598], ["Ga", 0.1667, 0.6667, 0.4193], ["Ga", 0.3333, 1.0, 0.4193], ["Ga", 0.1667, 0.1667, 0.4193], ["Ga", 0.3333, 0.5, 0.4193], ["Ga", 0.5, 0.8333, 0.4193], ["Ga", 0.5, 0.3333, 0.4193], ["Ga", 0.6667, 0.6667, 0.4193], ["Ga", 0.8333, 1.0, 0.4193], ["Ga", 0.6667, 0.1667, 0.4193], ["Ga", 0.8333, 0.5, 0.4193], ["Ga", 0.0, 0.8333, 0.4193], ["Ga", 1.0, 0.3333, 0.4193], ["N", 0.0, 0.5, 0.406], ["N", 0.1667, 0.8333, 0.406], ["N", 0.0, 0.0, 0.406], ["N", 0.1667, 0.3333, 0.406], ["N", 0.3333, 0.6667, 0.406], ["N", 0.3333, 0.1667, 0.406], ["N", 0.5, 0.5, 0.406], ["N", 0.6667, 0.8333, 0.406], ["N", 0.5, 0.0, 0.406], ["N", 0.6667, 0.3333, 0.406], ["N", 0.8333, 0.6667, 0.406], ["N", 0.8333, 0.1667, 0.406], ["Ga", 0.0, 0.5, 0.3655], ["Ga", 0.1667, 0.8333, 0.3655], ["Ga", 0.0, 0.0, 0.3655], ["Ga", 0.1667, 0.3333, 0.3655], ["Ga", 0.3333, 0.6667, 0.3655], ["Ga", 0.3333, 0.1667, 0.3655], ["Ga", 0.5, 0.5, 0.3655], ["Ga", 0.6667, 0.8333, 0.3655], ["Ga", 0.5, 0.0, 0.3655], ["Ga", 0.6667, 0.3333, 0.3655], ["Ga", 0.8333, 0.6667, 0.3655], ["Ga", 0.8333, 0.1667, 0.3655], ["N", 0.1667, 0.6667, 0.3523], ["N", 0.3333, 1.0, 0.3523], ["N", 0.1667, 0.1667, 0.3523], ["N", 0.3333, 0.5, 0.3523], ["N", 0.5, 0.8333, 0.3523], ["N", 0.5, 0.3333, 0.3523], ["N", 0.6667, 0.6667, 0.3523], ["N", 0.8333, 1.0, 0.3523], ["N", 0.6667, 0.1667, 0.3523], ["N", 0.8333, 0.5, 0.3523], ["N", 0.0, 0.8333, 0.3523], ["N", 1.0, 0.3333, 0.3523], ["H", 0.3333, 1.0, 0.3312], ["H", 0.1667, 0.1667, 0.3312], ["H", 0.3333, 0.5, 0.3312], ["H", 0.5, 0.8333, 0.3312], ["H", 0.6667, 0.6667, 0.3312], ["H", 0.6667, 0.1667, 0.3312], ["H", 0.8333, 0.5, 0.3312], ["H", 0.0, 0.8333, 0.3312], ["H", 1.0, 0.3333, 0.3312], ["Ga", 0.0031, 0.4985, 0.0037], ["Ga", 0.165, 0.8299, 0.9994], ["Ga", 0.0096, 0.0029, 0.9996], ["Ga", 0.1718, 0.3371, 0.9988], ["Ga", 0.3371, 0.6754, 0.0007], ["Ga", 0.3387, 0.1729, 0.0001], ["Ga", 0.5038, 0.5192, 0.9963], ["Ga", 0.6733, 0.8401, 0.9991], ["Ga", 0.4975, 0.9945, 0.0056], ["Ga", 0.6703, 0.339, 0.0058], ["Ga", 0.8305, 0.6601, 0.9997], ["Ga", 0.8416, 0.1675, 0.9985], ["N", 0.1687, 0.6687, 0.0146], ["N", 0.3337, 0.0018, 0.0131], ["N", 0.1746, 0.1717, 0.0135], ["N", 0.3382, 0.5086, 0.0128], ["N", 0.5081, 0.8365, 0.0152], ["N", 0.5049, 0.3464, 0.0121], ["N", 0.6718, 0.6739, 0.0132], ["N", 0.8414, 0.0031, 0.0125], ["N", 0.6681, 0.1667, 0.0116], ["N", 0.8367, 0.4999, 0.0154], ["N", 0.9978, 0.8287, 0.0127], ["N", 0.001, 0.3296, 0.0145], ["Ga", 0.1677, 0.6676, 0.0543], ["Ga", 0.3316, 0.9999, 0.0541], ["Ga", 0.1671, 0.1677, 0.0535], ["Ga", 0.3342, 0.5009, 0.053], ["Ga", 0.5012, 0.8319, 0.0549], ["Ga", 0.499, 0.3361, 0.0536], ["Ga", 0.667, 0.6674, 0.0531], ["Ga", 0.8345, 0.9998, 0.053], ["Ga", 0.6686, 0.1666, 0.0544], ["Ga", 0.8352, 0.502, 0.0552], ["Ga", 0.9992, 0.8324, 0.0531], ["Ga", 0.0006, 0.332, 0.054], ["N", 0.0, 0.5, 0.067], ["N", 0.1667, 0.8333, 0.067], ["N", 0.0, 0.0, 0.067], ["N", 0.1667, 0.3333, 0.067], ["N", 0.3333, 0.6667, 0.067], ["N", 0.3333, 0.1667, 0.067], ["N", 0.5, 0.5, 0.067], ["N", 0.6667, 0.8333, 0.067], ["N", 0.5, 0.0, 0.067], ["N", 0.6667, 0.3333, 0.067], ["N", 0.8333, 0.6667, 0.067], ["N", 0.8333, 0.1667, 0.067], ["Ga", 0.0, 0.5, 0.1075], ["Ga", 0.1667, 0.8333, 0.1075], ["Ga", 0.0, 0.0, 0.1075], ["Ga", 0.1667, 0.3333, 0.1075], ["Ga", 0.3333, 0.6667, 0.1075], ["Ga", 0.3333, 0.1667, 0.1075], ["Ga", 0.5, 0.5, 0.1075], ["Ga", 0.6667, 0.8333, 0.1075], ["Ga", 0.5, 0.0, 0.1075], ["Ga", 0.6667, 0.3333, 0.1075], ["Ga", 0.8333, 0.6667, 0.1075], ["Ga", 0.8333, 0.1667, 0.1075], ["N", 0.1667, 0.6667, 0.1207], ["N", 0.3333, 1.0, 0.1207], ["N", 0.1667, 0.1667, 0.1207], ["N", 0.3333, 0.5, 0.1207], ["N", 0.5, 0.8333, 0.1207], ["N", 0.5, 0.3333, 0.1207], ["N", 0.6667, 0.6667, 0.1207], ["N", 0.8333, 1.0, 0.1207], ["N", 0.6667, 0.1667, 0.1207], ["N", 0.8333, 0.5, 0.1207], ["N", 0.0, 0.8333, 0.1207], ["N", 1.0, 0.3333, 0.1207], ["Ga", 0.1667, 0.6667, 0.1612], ["Ga", 0.3333, 1.0, 0.1612], ["Ga", 0.1667, 0.1667, 0.1612], ["Ga", 0.3333, 0.5, 0.1612], ["Ga", 0.5, 0.8333, 0.1612], ["Ga", 0.5, 0.3333, 0.1612], ["Ga", 0.6667, 0.6667, 0.1612], ["Ga", 0.8333, 1.0, 0.1612], ["Ga", 0.6667, 0.1667, 0.1612], ["Ga", 0.8333, 0.5, 0.1612], ["Ga", 0.0, 0.8333, 0.1612], ["Ga", 1.0, 0.3333, 0.1612], ["N", 0.0, 0.5, 0.1744], ["N", 0.1667, 0.8333, 0.1744], ["N", 0.0, 0.0, 0.1744], ["N", 0.1667, 0.3333, 0.1744], ["N", 0.3333, 0.6667, 0.1744], ["N", 0.3333, 0.1667, 0.1744], ["N", 0.5, 0.5, 0.1744], ["N", 0.6667, 0.8333, 0.1744], ["N", 0.5, 0.0, 0.1744], ["N", 0.6667, 0.3333, 0.1744], ["N", 0.8333, 0.6667, 0.1744], ["N", 0.8333, 0.1667, 0.1744], ["Ga", 0.0, 0.5, 0.2149], ["Ga", 0.1667, 0.8333, 0.2149], ["Ga", 0.0, 0.0, 0.2149], ["Ga", 0.1667, 0.3333, 0.2149], ["Ga", 0.3333, 0.6667, 0.2149], ["Ga", 0.3333, 0.1667, 0.2149], ["Ga", 0.5, 0.5, 0.2149], ["Ga", 0.6667, 0.8333, 0.2149], ["Ga", 0.5, 0.0, 0.2149], ["Ga", 0.6667, 0.3333, 0.2149], ["Ga", 0.8333, 0.6667, 0.2149], ["Ga", 0.8333, 0.1667, 0.2149], ["N", 0.1667, 0.6667, 0.2282], ["N", 0.3333, 1.0, 0.2282], ["N", 0.1667, 0.1667, 0.2282], ["N", 0.3333, 0.5, 0.2282], ["N", 0.5, 0.8333, 0.2282], ["N", 0.5, 0.3333, 0.2282], ["N", 0.6667, 0.6667, 0.2282], ["N", 0.8333, 1.0, 0.2282], ["N", 0.6667, 0.1667, 0.2282], ["N", 0.8333, 0.5, 0.2282], ["N", 0.0, 0.8333, 0.2282], ["N", 1.0, 0.3333, 0.2282], ["H", 0.3333, 1.0, 0.2493], ["H", 0.1667, 0.1667, 0.2493], ["H", 0.3333, 0.5, 0.2493], ["H", 0.5, 0.8333, 0.2493], ["H", 0.6667, 0.6667, 0.2493], ["H", 0.6667, 0.1667, 0.2493], ["H", 0.8333, 0.5, 0.2493], ["H", 0.0, 0.8333, 0.2493], ["H", 1.0, 0.3333, 0.2493], ["Si", 0.2598, 0.5883, 0.7489], ["Si", 0.1029, 0.2069, 0.6982], ["Si", 0.5891, 0.7346, 0.9406], ["O", 0.5394, 0.7185, 0.8179], ["N", 0.5204, 0.9779, 0.6585], ["O", 0.7944, 0.6017, 0.7018], ["N", 0.7974, 0.0668, 0.6573], ["O", 0.3178, 0.487, 0.8932], ["O", 0.5335, 0.513, 0.7909], ["O", 0.9324, 0.3086, 0.9171], ["N", 0.2067, 0.6083, 0.9256], ["O", 0.708, 0.4471, 0.6128], ["N", 0.8592, 0.2828, 0.7542], ["Si", 0.5815, 0.0671, 0.8881], ["Si", 0.5486, 0.0997, 0.7388], ["Si", 0.9317, 0.9731, 0.8534], ["Si", 0.3053, 0.9804, 0.9006], ["N", 0.3093, 0.681, 0.8671], ["O", 0.1749, 0.3687, 0.687], ["O", 0.3898, 0.0963, 0.8163], ["Ta", 0.5317, 0.2442, 0.9357], ["N", 0.8673, 0.8476, 0.7179], ["Si", 0.6925, 0.6013, 0.7799], ["O", 0.6558, 0.8637, 0.9618], ["Si", 0.7972, 0.1927, 0.9335], ["O", 0.2077, 0.0213, 0.9182], ["O", 0.3509, 0.2222, 0.8626], ["O", 0.3094, 0.0691, 0.6676], ["Si", 0.7977, 0.59, 0.858], ["O", 0.8832, 0.2928, 0.6947], ["O", 0.9993, 0.3121, 0.6463], ["O", 0.7782, 0.5748, 0.9651], ["O", 0.9839, 0.4782, 0.7924], ["N", 0.1374, 0.9051, 0.7396], ["Si", 0.9617, 0.8561, 0.7995], ["Si", 0.0864, 0.6432, 0.6373], ["Ta", 0.0819, 0.4267, 0.9423], ["O", 0.8709, 0.8567, 0.6577], ["O", 0.0682, 0.0148, 0.964], ["O", 0.6772, 0.0812, 0.6098], ["O", 0.182, 0.6809, 0.7498], ["Si", 0.9247, 0.0212, 0.6497], ["N", 0.7114, 0.712, 0.921], ["O", 0.3648, 0.7693, 0.9673], ["N", 0.9728, 0.1504, 0.7231], ["O", 0.6469, 0.8449, 0.6229], ["Si", 0.4302, 0.9953, 0.7987], ["O", 0.7705, 0.9039, 0.8421], ["N", 0.9236, 0.6132, 0.6526], ["O", 0.1119, 0.8338, 0.6863], ["O", 0.8492, 0.1516, 0.9609], ["Si", 0.4571, 0.6613, 0.6967], ["Ta", 0.0101, 0.9957, 0.7378], ["O", 0.3623, 0.6823, 0.6165], ["N", 0.3003, 0.9469, 0.8657], ["O", 0.9937, 0.9778, 0.7773], ["O", 0.5837, 0.6341, 0.7025], ["O", 0.8856, 0.5743, 0.8315], ["O", 0.5091, 0.5424, 0.6184], ["O", 0.7084, 0.0906, 0.9079], ["N", 0.7834, 0.7439, 0.8001], ["N", 0.6699, 0.0808, 0.7185], ["Si", 0.8329, 0.4621, 0.6323], ["O", 0.6929, 0.2471, 0.9476], ["O", 0.3034, 0.897, 0.7792], ["N", 0.0314, 0.753, 0.7886], ["O", 0.5214, 0.8248, 0.7], ["O", 0.677, 0.6344, 0.7491], ["O", 0.2476, 0.4252, 0.6324], ["Si", 0.3364, 0.6424, 0.9029], ["Si", 0.4392, 0.5833, 0.7987], ["Ta", 0.2469, 0.0012, 0.706], ["O", 0.3344, 0.5952, 0.72], ["O", 0.4255, 0.8865, 0.8234], ["Si", 0.2545, 0.762, 0.9443], ["O", 0.9729, 0.8074, 0.9276], ["Ta", 0.2689, 0.4968, 0.8562], ["N", 0.0177, 0.2552, 0.7995], ["O", 0.6557, 0.3152, 0.8108], ["N", 0.5947, 0.2732, 0.7415], ["N", 0.4759, 0.1049, 0.9084], ["Si", 0.728, 0.684, 0.7184], ["O", 0.013, 0.1383, 0.8504], ["O", 0.9788, 0.0447, 0.6183], ["N", 0.4185, 0.9982, 0.7153], ["N", 0.5338, 0.579, 0.9588], ["O", 0.4048, 0.1899, 0.9639], ["N", 0.5654, 0.0806, 0.7755], ["O", 0.3766, 0.6303, 0.7738], ["Si", 0.6679, 0.5711, 0.9428], ["N", 0.1668, 0.8302, 0.9607], ["O", 0.4128, 0.6101, 0.6654], ["Si", 0.6523, 0.9813, 0.6369], ["Ta", 0.7229, 0.3034, 0.8443], ["O", 0.9939, 0.4873, 0.9664], ["Si", 0.8535, 0.2429, 0.6627], ["Si", 0.988, 0.247, 0.8322], ["O", 0.7318, 0.4357, 0.8709], ["Si", 0.1054, 0.9242, 0.9439], ["N", 0.5676, 0.1516, 0.8589], ["Si", 0.1616, 0.8066, 0.7628], ["Si", 0.3843, 0.8544, 0.8559], ["O", 0.155, 0.5797, 0.6596], ["Si", 0.932, 0.586, 0.7989], ["O", 0.0542, 0.1148, 0.6698], ["Si", 0.1496, 0.4276, 0.6576], ["O", 0.5248, 0.9139, 0.8752], ["O", 0.6815, 0.6308, 0.8487], ["N", 0.9866, 0.5126, 0.6148], ["N", 0.1916, 0.1375, 0.7152], ["O", 0.3099, 0.8518, 0.9155], ["Si", 0.8458, 0.1974, 0.7229], ["O", 0.4849, 0.7393, 0.9173], ["O", 0.7826, 0.5179, 0.7799], ["Ta", 0.3563, 0.9825, 0.6404], ["N", 0.1759, 0.358, 0.9614], ["O", 0.0017, 0.9092, 0.8317], ["O", 0.8353, 0.2239, 0.8418], ["Ta", 0.9236, 0.7449, 0.6778], ["Si", 0.3879, 0.1165, 0.8498], ["Si", 0.8661, 0.7902, 0.9038], ["N", 0.4305, 0.1082, 0.6112], ["O", 0.0818, 0.393, 0.8516], ["O", 0.9169, 0.9328, 0.8859], ["Si", 0.5404, 0.9754, 0.6949], ["O", 0.606, 0.428, 0.9241], ["N", 0.1908, 0.8105, 0.6243], ["Si", 0.005, 0.3525, 0.7757], ["O", 0.1404, 0.4309, 0.7555], ["O", 0.3268, 0.4776, 0.8209], ["Ta", 0.702, 0.2937, 0.7715], ["Si", 0.3989, 0.5764, 0.6323], ["O", 0.769, 0.3146, 0.6495], ["O", 0.8926, 0.695, 0.8813], ["Si", 0.6919, 0.7529, 0.8278]]}, "structure_after_r2scan": {"lattice_angstrom": [[9.567, 5.524, 0.0], [-9.567, 5.524, 0.0], [0.0, 0.0, 48.337]], "sites_fractional": [["Ga", 0.0025, 0.4992, 0.5782], ["Ga", 0.1717, 0.8273, 0.5838], ["Ga", 0.9963, 0.0045, 0.582], ["Ga", 0.1666, 0.3307, 0.5779], ["Ga", 0.3384, 0.672, 0.5812], ["Ga", 0.3449, 0.1582, 0.581], ["Ga", 0.5003, 0.5007, 0.582], ["Ga", 0.6613, 0.8353, 0.5838], ["Ga", 0.5059, 0.021, 0.582], ["Ga", 0.6708, 0.3474, 0.5796], ["Ga", 0.8297, 0.6592, 0.5772], ["Ga", 0.8144, 0.1553, 0.58], ["N", 0.1709, 0.6655, 0.5668], ["N", 0.3247, 0.9881, 0.565], ["N", 0.1737, 0.1654, 0.5693], ["N", 0.3321, 0.4994, 0.5676], ["N", 0.5019, 0.8432, 0.5684], ["N", 0.4988, 0.3364, 0.5675], ["N", 0.6665, 0.6699, 0.5685], ["N", 0.828, 0.9963, 0.5672], ["N", 0.6665, 0.1823, 0.565], ["N", 0.8396, 0.5039, 0.5638], ["N", 0.0004, 0.8337, 0.5712], ["N", 0.9944, 0.3225, 0.5684], ["Ga", 0.1685, 0.6682, 0.527], ["Ga", 0.3324, 0.9977, 0.5263], ["Ga", 0.1686, 0.1659, 0.5274], ["Ga", 0.3339, 0.501, 0.5269], ["Ga", 0.5006, 0.8358, 0.528], ["Ga", 0.4998, 0.3337, 0.5271], ["Ga", 0.6661, 0.668, 0.5273], ["Ga", 0.8316, 0.9986, 0.5272], ["Ga", 0.6657, 0.1682, 0.5259], ["Ga", 0.8335, 0.4996, 0.525], ["Ga", 0.0019, 0.8341, 0.528], ["Ga", 0.9983, 0.3313, 0.5269], ["N", 0.0, 0.5, 0.5135], ["N", 0.1667, 0.8333, 0.5135], ["N", 0.0, 0.0, 0.5135], ["N", 0.1667, 0.3333, 0.5135], ["N", 0.3333, 0.6667, 0.5135], ["N", 0.3333, 0.1667, 0.5135], ["N", 0.5, 0.5, 0.5135], ["N", 0.6667, 0.8333, 0.5135], ["N", 0.5, 0.0, 0.5135], ["N", 0.6667, 0.3333, 0.5135], ["N", 0.8333, 0.6667, 0.5135], ["N", 0.8333, 0.1667, 0.5135], ["Ga", 0.0, 0.5, 0.473], ["Ga", 0.1667, 0.8333, 0.473], ["Ga", 0.0, 0.0, 0.473], ["Ga", 0.1667, 0.3333, 0.473], ["Ga", 0.3333, 0.6667, 0.473], ["Ga", 0.3333, 0.1667, 0.473], ["Ga", 0.5, 0.5, 0.473], ["Ga", 0.6667, 0.8333, 0.473], ["Ga", 0.5, 0.0, 0.473], ["Ga", 0.6667, 0.3333, 0.473], ["Ga", 0.8333, 0.6667, 0.473], ["Ga", 0.8333, 0.1667, 0.473], ["N", 0.1667, 0.6667, 0.4598], ["N", 0.3333, 1.0, 0.4598], ["N", 0.1667, 0.1667, 0.4598], ["N", 0.3333, 0.5, 0.4598], ["N", 0.5, 0.8333, 0.4598], ["N", 0.5, 0.3333, 0.4598], ["N", 0.6667, 0.6667, 0.4598], ["N", 0.8333, 1.0, 0.4598], ["N", 0.6667, 0.1667, 0.4598], ["N", 0.8333, 0.5, 0.4598], ["N", 0.0, 0.8333, 0.4598], ["N", 1.0, 0.3333, 0.4598], ["Ga", 0.1667, 0.6667, 0.4193], ["Ga", 0.3333, 1.0, 0.4193], ["Ga", 0.1667, 0.1667, 0.4193], ["Ga", 0.3333, 0.5, 0.4193], ["Ga", 0.5, 0.8333, 0.4193], ["Ga", 0.5, 0.3333, 0.4193], ["Ga", 0.6667, 0.6667, 0.4193], ["Ga", 0.8333, 1.0, 0.4193], ["Ga", 0.6667, 0.1667, 0.4193], ["Ga", 0.8333, 0.5, 0.4193], ["Ga", 0.0, 0.8333, 0.4193], ["Ga", 1.0, 0.3333, 0.4193], ["N", 0.0, 0.5, 0.406], ["N", 0.1667, 0.8333, 0.406], ["N", 0.0, 0.0, 0.406], ["N", 0.1667, 0.3333, 0.406], ["N", 0.3333, 0.6667, 0.406], ["N", 0.3333, 0.1667, 0.406], ["N", 0.5, 0.5, 0.406], ["N", 0.6667, 0.8333, 0.406], ["N", 0.5, 0.0, 0.406], ["N", 0.6667, 0.3333, 0.406], ["N", 0.8333, 0.6667, 0.406], ["N", 0.8333, 0.1667, 0.406], ["Ga", 0.0, 0.5, 0.3655], ["Ga", 0.1667, 0.8333, 0.3655], ["Ga", 0.0, 0.0, 0.3655], ["Ga", 0.1667, 0.3333, 0.3655], ["Ga", 0.3333, 0.6667, 0.3655], ["Ga", 0.3333, 0.1667, 0.3655], ["Ga", 0.5, 0.5, 0.3655], ["Ga", 0.6667, 0.8333, 0.3655], ["Ga", 0.5, 0.0, 0.3655], ["Ga", 0.6667, 0.3333, 0.3655], ["Ga", 0.8333, 0.6667, 0.3655], ["Ga", 0.8333, 0.1667, 0.3655], ["N", 0.1667, 0.6667, 0.3523], ["N", 0.3333, 1.0, 0.3523], ["N", 0.1667, 0.1667, 0.3523], ["N", 0.3333, 0.5, 0.3523], ["N", 0.5, 0.8333, 0.3523], ["N", 0.5, 0.3333, 0.3523], ["N", 0.6667, 0.6667, 0.3523], ["N", 0.8333, 1.0, 0.3523], ["N", 0.6667, 0.1667, 0.3523], ["N", 0.8333, 0.5, 0.3523], ["N", 0.0, 0.8333, 0.3523], ["N", 1.0, 0.3333, 0.3523], ["H", 0.3333, 1.0, 0.3312], ["H", 0.1667, 0.1667, 0.3312], ["H", 0.3333, 0.5, 0.3312], ["H", 0.5, 0.8333, 0.3312], ["H", 0.6667, 0.6667, 0.3312], ["H", 0.6667, 0.1667, 0.3312], ["H", 0.8333, 0.5, 0.3312], ["H", 0.0, 0.8333, 0.3312], ["H", 1.0, 0.3333, 0.3312], ["Ga", 0.0008, 0.4949, 0.0032], ["Ga", 0.16, 0.8222, 0.9976], ["Ga", 0.0098, 0.9997, 0.9993], ["Ga", 0.168, 0.3323, 0.9983], ["Ga", 0.3331, 0.6704, 0.0003], ["Ga", 0.3306, 0.165, 0.9997], ["Ga", 0.4978, 0.5109, 0.9965], ["Ga", 0.6693, 0.835, 0.9982], ["Ga", 0.4961, 0.9953, 0.0056], ["Ga", 0.6682, 0.3388, 0.004], ["Ga", 0.8241, 0.653, 0.9989], ["Ga", 0.8382, 0.1633, 0.9989], ["N", 0.1658, 0.6649, 0.0143], ["N", 0.3282, 0.9951, 0.0127], ["N", 0.1708, 0.1687, 0.014], ["N", 0.3333, 0.5037, 0.0127], ["N", 0.5045, 0.8345, 0.0143], ["N", 0.4999, 0.3394, 0.0119], ["N", 0.6672, 0.6689, 0.0128], ["N", 0.8388, 0.9977, 0.012], ["N", 0.6668, 0.1665, 0.0118], ["N", 0.8351, 0.4971, 0.0152], ["N", 0.9936, 0.8227, 0.012], ["N", 0.9981, 0.3264, 0.0143], ["Ga", 0.1672, 0.6673, 0.054], ["Ga", 0.3305, 0.999, 0.0538], ["Ga", 0.1668, 0.1676, 0.0536], ["Ga", 0.3333, 0.5001, 0.0529], ["Ga", 0.5009, 0.8316, 0.0544], ["Ga", 0.4987, 0.3353, 0.0532], ["Ga", 0.6667, 0.667, 0.0529], ["Ga", 0.8343, 0.9989, 0.0528], ["Ga", 0.6685, 0.1673, 0.0541], ["Ga", 0.8347, 0.5014, 0.0549], ["Ga", 0.9986, 0.8314, 0.0526], ["Ga", 0.0005, 0.332, 0.0538], ["N", 0.0, 0.5, 0.067], ["N", 0.1667, 0.8333, 0.067], ["N", 0.0, 0.0, 0.067], ["N", 0.1667, 0.3333, 0.067], ["N", 0.3333, 0.6667, 0.067], ["N", 0.3333, 0.1667, 0.067], ["N", 0.5, 0.5, 0.067], ["N", 0.6667, 0.8333, 0.067], ["N", 0.5, 0.0, 0.067], ["N", 0.6667, 0.3333, 0.067], ["N", 0.8333, 0.6667, 0.067], ["N", 0.8333, 0.1667, 0.067], ["Ga", 0.0, 0.5, 0.1075], ["Ga", 0.1667, 0.8333, 0.1075], ["Ga", 0.0, 0.0, 0.1075], ["Ga", 0.1667, 0.3333, 0.1075], ["Ga", 0.3333, 0.6667, 0.1075], ["Ga", 0.3333, 0.1667, 0.1075], ["Ga", 0.5, 0.5, 0.1075], ["Ga", 0.6667, 0.8333, 0.1075], ["Ga", 0.5, 0.0, 0.1075], ["Ga", 0.6667, 0.3333, 0.1075], ["Ga", 0.8333, 0.6667, 0.1075], ["Ga", 0.8333, 0.1667, 0.1075], ["N", 0.1667, 0.6667, 0.1207], ["N", 0.3333, 1.0, 0.1207], ["N", 0.1667, 0.1667, 0.1207], ["N", 0.3333, 0.5, 0.1207], ["N", 0.5, 0.8333, 0.1207], ["N", 0.5, 0.3333, 0.1207], ["N", 0.6667, 0.6667, 0.1207], ["N", 0.8333, 1.0, 0.1207], ["N", 0.6667, 0.1667, 0.1207], ["N", 0.8333, 0.5, 0.1207], ["N", 0.0, 0.8333, 0.1207], ["N", 1.0, 0.3333, 0.1207], ["Ga", 0.1667, 0.6667, 0.1612], ["Ga", 0.3333, 1.0, 0.1612], ["Ga", 0.1667, 0.1667, 0.1612], ["Ga", 0.3333, 0.5, 0.1612], ["Ga", 0.5, 0.8333, 0.1612], ["Ga", 0.5, 0.3333, 0.1612], ["Ga", 0.6667, 0.6667, 0.1612], ["Ga", 0.8333, 1.0, 0.1612], ["Ga", 0.6667, 0.1667, 0.1612], ["Ga", 0.8333, 0.5, 0.1612], ["Ga", 0.0, 0.8333, 0.1612], ["Ga", 1.0, 0.3333, 0.1612], ["N", 0.0, 0.5, 0.1744], ["N", 0.1667, 0.8333, 0.1744], ["N", 0.0, 0.0, 0.1744], ["N", 0.1667, 0.3333, 0.1744], ["N", 0.3333, 0.6667, 0.1744], ["N", 0.3333, 0.1667, 0.1744], ["N", 0.5, 0.5, 0.1744], ["N", 0.6667, 0.8333, 0.1744], ["N", 0.5, 0.0, 0.1744], ["N", 0.6667, 0.3333, 0.1744], ["N", 0.8333, 0.6667, 0.1744], ["N", 0.8333, 0.1667, 0.1744], ["Ga", 0.0, 0.5, 0.2149], ["Ga", 0.1667, 0.8333, 0.2149], ["Ga", 0.0, 0.0, 0.2149], ["Ga", 0.1667, 0.3333, 0.2149], ["Ga", 0.3333, 0.6667, 0.2149], ["Ga", 0.3333, 0.1667, 0.2149], ["Ga", 0.5, 0.5, 0.2149], ["Ga", 0.6667, 0.8333, 0.2149], ["Ga", 0.5, 0.0, 0.2149], ["Ga", 0.6667, 0.3333, 0.2149], ["Ga", 0.8333, 0.6667, 0.2149], ["Ga", 0.8333, 0.1667, 0.2149], ["N", 0.1667, 0.6667, 0.2282], ["N", 0.3333, 1.0, 0.2282], ["N", 0.1667, 0.1667, 0.2282], ["N", 0.3333, 0.5, 0.2282], ["N", 0.5, 0.8333, 0.2282], ["N", 0.5, 0.3333, 0.2282], ["N", 0.6667, 0.6667, 0.2282], ["N", 0.8333, 1.0, 0.2282], ["N", 0.6667, 0.1667, 0.2282], ["N", 0.8333, 0.5, 0.2282], ["N", 0.0, 0.8333, 0.2282], ["N", 1.0, 0.3333, 0.2282], ["H", 0.3333, 1.0, 0.2493], ["H", 0.1667, 0.1667, 0.2493], ["H", 0.3333, 0.5, 0.2493], ["H", 0.5, 0.8333, 0.2493], ["H", 0.6667, 0.6667, 0.2493], ["H", 0.6667, 0.1667, 0.2493], ["H", 0.8333, 0.5, 0.2493], ["H", 0.0, 0.8333, 0.2493], ["H", 1.0, 0.3333, 0.2493], ["Si", 0.2409, 0.5717, 0.7493], ["Si", 0.0982, 0.1955, 0.6984], ["Si", 0.5735, 0.7117, 0.94], ["O", 0.517, 0.6695, 0.8196], ["N", 0.5216, 0.9768, 0.6579], ["O", 0.7422, 0.5968, 0.6896], ["N", 0.7989, 0.066, 0.6567], ["O", 0.3325, 0.4716, 0.8904], ["O", 0.5264, 0.505, 0.7806], ["O", 0.912, 0.2892, 0.917], ["N", 0.1953, 0.5776, 0.9228], ["O", 0.7172, 0.4539, 0.6125], ["N", 0.8526, 0.2675, 0.7545], ["Si", 0.5701, 0.0403, 0.8884], ["Si", 0.5422, 0.0848, 0.7388], ["Si", 0.909, 0.9487, 0.8525], ["Si", 0.292, 0.9514, 0.899], ["N", 0.3096, 0.6575, 0.8648], ["O", 0.1707, 0.3591, 0.6885], ["O", 0.3881, 0.0757, 0.8157], ["Ta", 0.5134, 0.2198, 0.9346], ["N", 0.8641, 0.8331, 0.7135], ["Si", 0.6935, 0.584, 0.7764], ["O", 0.6458, 0.8439, 0.9608], ["Si", 0.7807, 0.1711, 0.9339], ["O", 0.191, 0.9918, 0.9156], ["O", 0.3514, 0.2072, 0.8606], ["O", 0.304, 0.0622, 0.6677], ["Si", 0.8025, 0.5795, 0.8605], ["O", 0.8774, 0.2856, 0.6955], ["O", 0.9988, 0.3111, 0.6475], ["O", 0.7566, 0.5478, 0.9658], ["O", 0.981, 0.4637, 0.7939], ["N", 0.1272, 0.8904, 0.7394], ["Si", 0.9445, 0.8349, 0.7988], ["Si", 0.0907, 0.6411, 0.6383], ["Ta", 0.0665, 0.4046, 0.9416], ["O", 0.8812, 0.8633, 0.6505], ["O", 0.1002, 0.017, 0.9664], ["O", 0.6759, 0.0782, 0.6095], ["O", 0.1567, 0.6575, 0.7502], ["Si", 0.9308, 0.0306, 0.6473], ["N", 0.6901, 0.6822, 0.9202], ["O", 0.348, 0.738, 0.9652], ["N", 0.9636, 0.1336, 0.7222], ["O", 0.6508, 0.8449, 0.6223], ["Si", 0.4235, 0.9722, 0.7978], ["O", 0.7512, 0.8846, 0.8394], ["N", 0.9301, 0.6135, 0.653], ["O", 0.0993, 0.8282, 0.6855], ["O", 0.8374, 0.1372, 0.9614], ["Si", 0.4457, 0.6493, 0.6997], ["Ta", 0.9998, 0.9784, 0.7372], ["O", 0.3689, 0.6732, 0.6184], ["N", 0.2956, 0.9258, 0.8641], ["O", 0.9768, 0.9558, 0.7763], ["O", 0.5594, 0.6313, 0.7174], ["O", 0.8912, 0.5661, 0.8339], ["O", 0.5083, 0.5297, 0.619], ["O", 0.6937, 0.0619, 0.9092], ["N", 0.7652, 0.7237, 0.798], ["N", 0.6641, 0.0677, 0.718], ["Si", 0.8374, 0.4634, 0.633], ["O", 0.6738, 0.2235, 0.9473], ["O", 0.2925, 0.8762, 0.7786], ["N", 0.017, 0.7342, 0.7886], ["O", 0.5081, 0.8125, 0.6977], ["O", 0.7427, 0.6108, 0.7452], ["O", 0.2494, 0.4186, 0.635], ["Si", 0.3292, 0.6159, 0.9007], ["Si", 0.426, 0.5557, 0.7949], ["Ta", 0.2379, 0.987, 0.7059], ["O", 0.3078, 0.5866, 0.7191], ["O", 0.4228, 0.8637, 0.822], ["Si", 0.2377, 0.7304, 0.9421], ["O", 0.9451, 0.8187, 0.9322], ["Ta", 0.2938, 0.4827, 0.8525], ["N", 0.9943, 0.2281, 0.8007], ["O", 0.654, 0.284, 0.8129], ["N", 0.592, 0.2591, 0.7426], ["N", 0.4603, 0.0741, 0.9085], ["Si", 0.72, 0.6703, 0.7166], ["O", 0.0012, 0.1134, 0.8511], ["O", 0.9877, 0.072, 0.6161], ["N", 0.4129, 0.9893, 0.7147], ["N", 0.517, 0.5568, 0.9585], ["O", 0.3958, 0.1726, 0.9639], ["N", 0.5563, 0.0587, 0.7744], ["O", 0.3648, 0.6215, 0.7731], ["Si", 0.6487, 0.5451, 0.9424], ["N", 0.1523, 0.8041, 0.9585], ["O", 0.4312, 0.5934, 0.6682], ["Si", 0.6532, 0.9791, 0.6367], ["Ta", 0.7207, 0.287, 0.847], ["O", 0.9942, 0.4814, 0.9657], ["Si", 0.851, 0.2407, 0.6633], ["Si", 0.9881, 0.2322, 0.834], ["O", 0.7254, 0.4225, 0.872], ["Si", 0.1005, 0.9116, 0.9436], ["N", 0.563, 0.1321, 0.8602], ["Si", 0.1472, 0.7891, 0.763], ["Si", 0.379, 0.8313, 0.8544], ["O", 0.1613, 0.5777, 0.6607], ["Si", 0.926, 0.5686, 0.8008], ["O", 0.0556, 0.1107, 0.6691], ["Si", 0.149, 0.4222, 0.6593], ["O", 0.5185, 0.8914, 0.8742], ["O", 0.6903, 0.6236, 0.8496], ["N", 0.9909, 0.5101, 0.6155], ["N", 0.1819, 0.1222, 0.7157], ["O", 0.2889, 0.8184, 0.9132], ["Si", 0.8394, 0.1844, 0.723], ["O", 0.4725, 0.7198, 0.9165], ["O", 0.7694, 0.491, 0.7846], ["Ta", 0.3583, 0.9828, 0.6406], ["N", 0.1591, 0.3348, 0.9608], ["O", 0.9798, 0.8836, 0.8312], ["O", 0.8506, 0.2292, 0.8479], ["Ta", 0.9117, 0.7494, 0.6748], ["Si", 0.386, 0.0974, 0.8491], ["Si", 0.8493, 0.7726, 0.9052], ["N", 0.4286, 0.1066, 0.6113], ["O", 0.1061, 0.3763, 0.8511], ["O", 0.8872, 0.9028, 0.8846], ["Si", 0.5347, 0.9665, 0.6944], ["O", 0.5916, 0.4041, 0.9234], ["N", 0.197, 0.8076, 0.6242], ["Si", 0.9946, 0.3335, 0.7772], ["O", 0.1319, 0.4118, 0.7571], ["O", 0.3128, 0.4357, 0.8148], ["Ta", 0.6957, 0.2752, 0.7726], ["Si", 0.4031, 0.5655, 0.6347], ["O", 0.7684, 0.3131, 0.6495], ["O", 0.8924, 0.6775, 0.8856], ["Si", 0.6798, 0.7286, 0.827]]}, "definitions": "The barrier for holes is the channel's valence edge less the insulator's, and that for electrons is the insulator's conduction edge less the channel's. By our own rule, the glass's valence edge passes over one filled level for every 20 anions, which in oxides usually puts it 0.2 to 0.7 eV under the highest, and with nitrogen can put it further. Its conduction edge passes over up to as many empty levels that are spread over fewer than ten atoms.", "run_times": ["r²SCAN and HSE06 on the channel's crystal (4 atoms): 11 s on 16 vCPUs (Intel Xeon).", "melt, quench and vibrations of the glass with PET-MAD, 6 runs (113 atoms): 2,374 to 2,473 s each on 4 vCPUs (AMD EPYC).", "r²SCAN relaxation of the glass in the DFT code, 6 runs (113 atoms): 120 to 765 s each on 16 vCPUs (AMD EPYC, Intel Xeon).", "levels of the glass in the DFT code, once with HSE06 and twice with dielectric-dependent PBE0, 6 runs (113 atoms): 198 to 462 s each on 16 vCPUs (AMD EPYC, Intel Xeon).", "melt and quench of the insulator on the channel with PET-MAD, 10 runs (303 atoms): 1,534 to 1,923 s each on 16 vCPUs (AMD EPYC, Intel Xeon).", "r²SCAN relaxation of the stack in the DFT code, 10 runs (393 atoms): 356 to 1,031 s each on 16 vCPUs (AMD EPYC, Intel Xeon)."]}